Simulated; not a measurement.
{"formula": "Cu3(TeO3)2F2", "space_group": "C2/m", "property": "relaxed structure and formation energy", "method": {"name": "r²SCAN+rVV10", "program": "dft", "known_error": "On layered crystals in our tests, it missed measured formation enthalpies by 0.08 eV per atom and volumes by 1.9% on average. Its competing phases and elements may have used any of our builds. Put on one zero, their energies agreed within 0.13 meV per atom in nine of ten, but about one magnetic run in fifty ended in another state."}, "notes": ["The values with spin–orbit coupling rest on a further run, with no atom moved and the spins started along c. All the others leave it out.", "The hull is built from a list of measured and predicted phases of these elements, in the same method. Most of those were relaxed by a learned potential and then loosely by DFT, which in a few left the potential's cell as it was.", "In our tests the cohesive energies of 22 transition metals missed by 0.4 eV per atom on average, and a compound carries its elements' errors in proportion.", "A label such as Cu1 counts that element's sites, in the structure's order.", "The formation energy is relative to fcc Cu, trigonal Te, O₂ molecules and F₂ molecules.", "Our list of phases has no other structure of this formula, so none was compared.", "r²SCAN binds monovalent Cu in oxides too weakly against divalent Cu and the metal, by about 0.1 eV for each Cu atom in our test against measurement. So it makes Cu₂O unstable against CuO and Cu, though the real one is stable.", "Its gap is called direct or indirect in the zone of the magnetic cell, which is twice as large as the crystal's primitive cell and folds its bands.", "Without a U, the gap in r²SCAN+rVV10 of a compound with moments on an open d shell can be several times too narrow.", "r²SCAN+rVV10 can choose the wrong magnetic order, or give one to a crystal that really has none."], "structure": {"cell": {"a": 9.394, "b": 6.219, "c": 6.619, "beta": 105.11}, "sites": [["Cu", "2a", 0, 0, 0], ["Cu", "4i", 0.3989, 0, 0.1588], ["Te", "4i", 0.1764, 0, 0.6824], ["O", "4i", 0.3661, 0, 0.8503], ["O", "8j", 0.0889, 0.1957, 0.8403], ["F", "4i", 0.3215, 0, 0.3977]], "relaxed_in": "r²SCAN+rVV10", "before_relaxation": {"source": "a calculated one from the Open Quantum Materials Database", "space_group": "C2/m", "cell": {"a": 9.225, "b": 6.159, "c": 6.643, "beta": 105.45}, "sites": [["Cu", "2a", 0, 0, 0], ["Cu", "4i", 0.4115, 0, 0.1711], ["Te", "4i", 0.175, 0, 0.6715], ["O", "4i", 0.3671, 0, 0.8491], ["O", "8j", 0.0804, 0.1961, 0.8292], ["F", "4i", 0.299, 0, 0.3797]]}}, "values": {"formation_energy_eV_per_atom": -1.126, "energy_above_hull_meV_per_atom": 88, "cohesive_energy_eV_per_atom": 3.92, "band_gap_eV": 1.23, "gap_is_direct": false, "least_direct_gap_eV": 1.24, "density_g_per_cm3": 5.16, "volume_Å3_per_atom": 14.36, "magnetic_order": "antiferromagnetic", "kind_of_order_is_decided_in_this_method": true, "net_moment_μB_per_formula_unit": 0.0, "formation_energy_with_spin_orbit_eV_per_atom": -1.118, "band_gap_with_spin_orbit_eV": 1.21, "dimensions_of_bonding": 2, "is_polar": false, "nearest_neighbours_Å": {"Te–O": 1.84, "Cu–F": 1.9, "Cu–O": 1.9}, "neighbours": {"Cu1": "4 O at 1.94 Å [CuO₄ square, angles 78 to 102°]", "Cu2": "4 O (2 at 1.90, 1 at 1.98 and 1 at 2.22 Å) and 1 F at 1.90 Å", "Te": "3 O (1 at 1.84 and 2 at 1.92 Å) [distorted TeO₃ trigonal pyramid]", "O1": "1 Te at 1.84 Å and 2 Cu at 1.98 and 2.22 Å", "O2": "2 Cu at 1.90 and 1.94 Å and 1 Te at 1.92 Å", "F": "1 Cu at 1.90 Å"}, "shortest_distances_of_other_pairs_Å": {"Cu–Cu": 3.18}, "lowest_mixture_of_other_formulas": [{"formula": "Te2O3F2", "space_group": "P-1", "share_of_atoms": 0.538, "formation_energy_eV_per_atom": -1.567, "structure_is_from": "the Materials Project"}, {"formula": "CuO", "space_group": "C2/c", "share_of_atoms": 0.462, "formation_energy_eV_per_atom": -0.803, "structure_is_from": "the Materials Project"}], "energy_above_that_mixture_meV_per_atom": 88}, "notes_on_the_results": {"notes": ["DFT reaches this structure both by itself and after a learned potential has taken the relaxation's first steps. No distortion of lower symmetry was looked for, except any that an order of spins or orbitals brings, so the crystal may be unstable against one.", "Through its 4 O, Cu1 shares edges with 2 Te, and corners with 4 Cu (Cu–O–Cu 131°). Through its 4 O and 1 F, Cu2 shares an edge with 1 Cu, and corners with 2 Cu (Cu–O–Cu 131°) and 4 Te. Through its 3 O, Te shares an edge with 1 Cu, and corners with 4 Cu.", "The strongest bonds, judged by their lengths, form layers, and the shortest contact between those is Te–F at 2.60 Å."]}, "run_times": {"relaxation_and_ground_state": ["The learned potential PET-MAD, first guess at the structure, which DFT may not use (13 atoms): 12 s on 4 vCPUs (Intel Xeon).", "r²SCAN+rVV10 single point, 3 runs (13 atoms): from 11 s (100 k-points, light settings) to 12 s (48 k-points, spin-polarised) on 4 vCPUs (AMD EPYC), summing to 35 s.", "r²SCAN+rVV10 single point, 20 runs (spin-polarised): from 6 s (13 atoms, 100 k-points, light settings) to 19 s (26 atoms, 72 k-points, light settings) on 16 vCPUs (AMD EPYC), summing to 3.7 min.", "r²SCAN+rVV10 relaxation, 8 runs (spin-polarised): from 9 s (13 atoms, 48 k-points, 5 steps) to 27 s (13 atoms, 100 k-points, 9 steps) on 16 vCPUs (AMD EPYC), summing to 2.4 min.", "r²SCAN+rVV10 single point with band energies, 3 runs (26 atoms, spin-polarised): from 12 s (96 k-points, bands at 10 k-points) to 33 s (96 k-points, bands at 76 k-points) on 16 vCPUs (AMD EPYC), summing to 57 s.", "r²SCAN+rVV10+SOC single point with band energies (26 atoms, 18 k-points, bands at 13 k-points): 23 s on 16 vCPUs (AMD EPYC).", "Together these used 2.0 vCPU-hours."]}}